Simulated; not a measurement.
{"formula": "ScNbPt6", "space_group": "P4/mmm", "property": "plasma frequency and Fermi velocity", "method": {"name": "r²SCAN", "program": "The DFT code and BoltzTraP2 26.3.1", "known_error": "In our tests on 28 metals, its plasma frequencies missed the measured ones by 13% in the median and were mostly too high, most of all in the magnets Fe and FeSn, at 1.7 and 2.6 times the measured."}, "notes": ["BoltzTraP2 interpolated the bands from 1014 irreducible k-points. The sums over the Fermi surface are at 300 K, without spin–orbit coupling. The plasma frequency is Drude's, unscreened. All electrons are taken to have one mean free path λ, which isn't calculated. Correlations that make electrons heavier are left out."], "structure": {"cell": {"a": 3.974, "c": 7.97}, "sites": [["Sc", "1a", 0, 0, 0], ["Nb", "1b", 0, 0, 0.5], ["Pt", "1c", 0.5, 0.5, 0], ["Pt", "1d", 0.5, 0.5, 0.5], ["Pt", "4i", 0, 0.5, 0.2563]], "relaxed_in": "r²SCAN", "starting_structure": "a calculated one from the Alexandria database"}, "values": {"plasma_frequency_eV": 2.05, "rms_fermi_velocity_1e5_m_per_s": 4.02, "resistivity_times_mean_free_path_1e-16_ohm_m2": 58.7, "lowest_plasma_frequency_eV": 1.91, "highest_plasma_frequency_eV": 2.12, "resistivity_times_mean_free_path_along_best_axis_1e-16_ohm_m2": 54.9, "resistivity_times_mean_free_path_along_worst_axis_1e-16_ohm_m2": 68.2}, "ground_state": {"method": "r²SCAN", "program": "dft", "energy_above_hull_meV_per_atom": 1, "magnetic_order": "none"}, "notes_on_the_results": {"notes": ["The plasma frequency is 2.12 eV in the ab plane and 1.91 along c, with a root mean square of 2.05. On their own k-mesh, these sums have 0.16 states per eV and atom at the Fermi level.", "The resistivity times λ is 54.9 × 10⁻¹⁶ Ω m² in the ab plane and 68.2 along c, with a harmonic mean of 58.7."]}, "run_times": {"this_property": ["r²SCAN single point with band energies, 2 runs (8 atoms, 384 k-points): 15 s (bands at 72 k-points) and 17 s (bands at 165 k-points) on 4 vCPUs (AMD EPYC).", "r²SCAN single point with band energies, 5 runs (8 atoms, 384 k-points): from 12 s (bands at 320 k-points) to 19 s (bands at 1,014 k-points) on 16 vCPUs (AMD EPYC), summing to 70 s.", "BoltzTraP2, band interpolation and Boltzmann transport, 4 runs (8 atoms, 8 bands): from 4 s (72 irreducible k-points) to 13 s (1,014 irreducible k-points) on 4 vCPUs (AMD EPYC), summing to 29 s.", "Together these used 23 vCPU-minutes."]}}